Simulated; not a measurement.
{"formula": "TlMoF6", "space_group": "C2/m", "property": "relaxed structure and formation energy", "method": {"name": "r²SCAN+U (U = 2.7 eV on Mo)", "program": "our DFT code", "known_error": "On oxides and halides with a U in our tests, it missed measured formation enthalpies by 0.03 eV per atom and volumes by 1% on average. Its competing phases and elements may have used any of our builds. Put on one zero, their energies agreed within 0.13 meV per atom in nine of ten, but about one magnetic run in fifty ended in another state."}, "notes": ["A learned potential took the relaxation's first steps, and DFT finished it. No distortion of lower symmetry was looked for, except any that an order of spins or orbitals brings, so the crystal may be unstable against one.", "The values with spin–orbit coupling rest on a further run, with no atom moved and the spins started along c. All the others leave it out. In our tests on six compounds, our DFT code and VASP differed by 0.01 eV per atom on average in the coupling's effect on the formation energy.", "The hull is built from a list of measured and predicted phases of these elements, in the same method. Most of those were relaxed by a learned potential and then loosely by DFT, which in a few left the potential's cell as it was.", "The energies of the metals with a U, and of O₂, F₂ and Cl₂, each have a shift that is fitted to measured formation enthalpies.", "In our tests on fluorides of Cr and Co, the method favoured the metal's higher valence by about 0.2 eV per metal atom, which bears on the energy above the hull.", "A label such as F1 counts that element's sites, in the structure's order.", "The formation energy is relative to hcp Tl, Mo's fitted energy and F₂'s fitted energy.", "The gap in r²SCAN+U may be too narrow, but a U on Mo or W can also open a gap in a crystal that is really a metal.", "r²SCAN+U can choose the wrong magnetic order, or give one to a crystal that really has none.", "A U can give moments to a compound with one d electron that really has none, as it does the metal SrVO₃, and VO₂, whose ions really pair.", "With a U, an order of the d orbitals can distort a crystal far more than it really does."], "caution": "Some of these results are doubtful; see the notes after them.", "values": {"formation_energy_eV_per_atom": -2.545, "energy_above_hull_meV_per_atom": 6, "band_gap_eV": 1.53, "gap_is_direct": false, "least_direct_gap_eV": 1.55, "density_g_per_cm3": 5.18, "volume_Å3_per_atom": 16.61, "magnetic_order": "ferromagnetic", "kind_of_order_is_decided_in_this_method": false, "net_moment_μB_per_formula_unit": 1.0, "formation_energy_with_spin_orbit_eV_per_atom": -2.519, "band_gap_with_spin_orbit_eV": 1.5, "dimensions_of_bonding": 3, "is_polar": false, "nearest_neighbours_Å": {"Mo–F": 1.88, "Tl–F": 2.91}, "neighbours": {"Tl": "12 F at 2.91 to 3.18 Å", "Mo": "6 F (4 at 1.88 and 2 at 1.91 Å) [MoF₆ octahedron]", "F1": "1 Mo at 1.91 Å and 2 Tl at 2.91 and 3.06 Å", "F2": "1 Mo at 1.88 Å and 2 Tl at 2.95 and 3.18 Å"}, "shortest_distances_of_other_pairs_Å": {"Tl–Mo": 3.84}, "lowest_mixture_of_other_formulas": [{"formula": "Tl2MoF6", "space_group": "P-1", "share_of_atoms": 0.562, "formation_energy_eV_per_atom": -2.464, "structure_is_from": "OQMD"}, {"formula": "MoF6", "space_group": "Pnma", "share_of_atoms": 0.438, "formation_energy_eV_per_atom": -2.567, "structure_is_from": "the Materials Project"}], "energy_above_that_mixture_meV_per_atom": -36}, "structure": {"cell": {"a": 6.875, "b": 7.851, "c": 5.019, "beta": 101.13}, "sites": [["Tl", "2a", 0, 0, 0], ["Mo", "2d", 0, 0.5, 0.5], ["F", "4i", 0.2396, 0, 0.5816], ["F", "8j", 0.0847, 0.3279, 0.7568]], "relaxed_in": "r²SCAN+U (U = 2.7 eV on Mo)", "before_relaxation": {"source": "a calculated one, made by putting other elements into a structure from the Materials Project or the Crystallography Open Database and relaxing it with the learned potential PET-OMat", "space_group": "R-3m", "cell": {"a": 8.004, "c": 7.974}, "sites": [["Tl", "3a", 0, 0, 0], ["Mo", "3b", 0, 0, 0.5], ["F", "18h", 0.1112, 0.8888, 0.6421]]}}, "notes_on_the_results": {"notes": ["Another state ties with parallel spins, which are shown by convention.", "The lowest orders that were compared lie within 1 meV per magnetic atom of each other, so in this method the crystal would order only below about 10 K, if at all, unless other pairs of spins couple more strongly.", "The crystal's relaxation began in space group R-3m with 8 atoms in the primitive cell, and didn't keep that symmetry.", "Through its 12 F, Tl shares faces with 2 Mo, edges with 6 Tl, and corners with 6 Mo. Through its 6 F, Mo shares faces with 2 Tl, and corners with 6 Tl.", "The crystal lies 6 meV per atom above another structure of this formula, one built by analogy with a form of KCrF₆, in space group P-1. That structure has a formation energy of −2.551 eV per atom and 15.9 Å³ per atom, and is listed with 8 atoms in its primitive cell. On its own mesh of k-points, that structure's gap is 1.5 eV in r²SCAN+U (a full calculation may find another magnetic order, and a gap that differs by about 1 eV).", "The magnetic order is undecided, since the lowest states are too close to rank with confidence.", "The gap depends on the order: in r²SCAN+U and on the same k-points, another state, with opposed spins and no net moment, has a gap that is 0.14 eV wider.", "Occupations of the d shells' natural orbitals, out of 1 for each spin, with U = 2.7 eV on Mo: Mo, majority 0.97, 0.34 × 2, 0.28, 0.27 and minority 0.33 × 2, 0.25 × 2, 0.21.", "The electrons with a U may settle in several states, and this is the lowest that a search found in this cell. The orbitals with a U have less symmetry than the starting structure, and the atoms were free to follow.", "The band gap is indirect, from a point near k = (0.48, 0, −0.56) to the zone-boundary point k = (0, 0, 0.5). Both edges of the gap belong to the majority spin. The least direct gap within one spin lies at the zone-boundary point k = (0.5, 0.5, −0.5). Here k is in the reciprocal axes of the conventional cell."]}, "run_times": {"relaxation_and_ground_state": ["The learned potential PET-MAD, first guess at the structure, which DFT may not use (8 atoms): 10 s on 4 vCPUs (AMD EPYC).", "Our DFT code, r²SCAN+U single point, 15 runs: from 6 s (8 atoms, 48 k-points, light settings) to 25 s (16 atoms, 32 k-points, spin-polarised, light settings) on 4 vCPUs (Intel Xeon), summing to 3.4 min.", "Our DFT code, r²SCAN+U search for the lowest filling of the orbitals, 3 runs (8 atoms, 3×3×3 k-mesh, spin-polarised, light settings): 13 s to 1.9 min each on 4 vCPUs (Intel Xeon), summing to 3.1 min.", "Our DFT code, r²SCAN+U relaxation (8 atoms, 108 k-points, spin-polarised, 12 steps): 66 s on 4 vCPUs (Intel Xeon).", "Our DFT code, r²SCAN+U relaxation, 4 runs (spin-polarised): from 9 s (16 atoms, 144 k-points, 2 steps) to 23 s (8 atoms, 288 k-points, 2 steps) on 16 vCPUs, summing to 57 s.", "Our DFT code, r²SCAN+U single point with band energies, 3 runs (8 atoms, 288 k-points, spin-polarised): from 8 s (bands at 130 k-points) to 9 s (bands at 10 k-points) on 16 vCPUs, summing to 26 s.", "Our DFT code, r²SCAN+U single point with band energies (8 atoms, 48 k-points, bands at 15 k-points, spin-polarised): 13 s on 4 vCPUs (Intel Xeon).", "Our DFT code, r²SCAN+U+SOC single point with band energies (8 atoms, 48 k-points, bands at 15 k-points): 27 s on 4 vCPUs (Intel Xeon).", "Together these used 56 vCPU-minutes."]}}